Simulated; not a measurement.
{"formula": "Sc3Ir2Sn3", "space_group": "P-62m", "property": "orbital make-up of the electronic states", "method": {"name": "r²SCAN, with Löwdin's projections of the states", "program": "our DFT code", "known_error": "In our tests on 61 crystals, our DFT code and VASP agreed within 0.05 eV on a centre and 1 point on a share nine times in ten, but another choice of orbitals often changes a share by 10 to 60% of itself, and typically moves a centre by 0.1 eV, or by 0.3 for an early metal's d and 0.7 for a metal's p."}, "notes": ["Our DFT code projects the states on free atoms' orbitals, made orthogonal by Löwdin's method, and our own script averages over energy, so counts and shares are approximate.", "A shell's centre is the mean energy of the middle 80% of its filled states, over all its element's atoms, and its marks are the means around their 10% and 90% points. Its count includes its share of the bonds, so a formally empty shell has one too.", "Energies are from the Fermi level, and states are counted down to −12 eV, or −17 for Sc 3d, Sn 5s and Sn 5p. A shell may have gaps between its marks, so its centre is a mean and needn't be a level. Weight in a distant band can pull a mark far out, and the centre too.", "Densities of states are of both spins, and are converged to about 5%, except beside narrow peaks and in dips. Those at the Fermi level are averaged over about 0.1 eV, so beside a steep edge they take in its tail.", "The rest of the states lies in shells that aren't named, such as most elements' outer s, or in no orbital, as between the atoms. Most metals' empty p shells aren't projected on, so their neighbours' counts and shares take in part of that weight.", "The d shell of Sc is wide enough to take in part of the neighbours' states, so its weight in the filled states and at the Fermi level can be too high.", "These states are calculated without spin–orbit coupling, which would split Ir 5d and Sn 5p."], "values": {"filled_shells": {"Sc 3d": {"electrons_per_atom": 1.9, "centre_eV": -2.37, "lower_mark_eV": -5.5, "upper_mark_eV": -0.5}, "Ir 5d": {"electrons_per_atom": 8.1, "centre_eV": -2.68, "lower_mark_eV": -4.1, "upper_mark_eV": -1.3}, "Sn 5s": {"electrons_per_atom": 1.4, "centre_eV": -7.76, "lower_mark_eV": -9.9, "upper_mark_eV": -2.9}, "Sn 5p": {"electrons_per_atom": 2.8, "centre_eV": -3.17, "lower_mark_eV": -6.6, "upper_mark_eV": -0.7}}, "states_at_the_fermi_level_per_eV_per_atom": 0.36, "mean_states_per_eV_per_atom_in_ranges_from_the_fermi_level": {"−1.5 to 0 eV": 0.56, "−0.3 to 0 eV": 0.38, "0 to 0.3 eV": 0.29, "0 to 1.5 eV": 0.41}, "shares_at_the_fermi_level_percent": {"Sc 3d": 35, "Sn 5p": 30, "Ir 5d": 18, "Sn 5s": 6, "the rest": 11}, "states_at_the_fermi_level_per_eV_per_atom_of_its_element": {"Sc 3d": 0.33, "Ir 5d": 0.26, "Sn 5s": 0.056, "Sn 5p": 0.29}}, "structure": {"cell": {"a": 7.489, "c": 3.259}, "sites": [["Sc", "3f", 0.4069, 0, 0], ["Ir", "2d", "1/3", "2/3", 0.5], ["Sn", "3g", 0.75, 0, 0.5]], "relaxed_in": "r²SCAN", "starting_structure": "a calculated one from the Alexandria database"}, "ground_state": {"method": "r²SCAN", "program": "our DFT code", "energy_above_hull_meV_per_atom": 17, "magnetic_order": "none"}, "notes_on_the_results": {"notes": ["Within 1.5 eV of the Fermi level the density of states, per eV and atom and averaged over about 0.1 eV, is highest (0.78) at −0.85 eV. Within 1.5 eV of the Fermi level it is lowest (0.28) at +0.25 eV."]}, "run_times": {"this_property": ["Our DFT code, r²SCAN single point with density of states (8 atoms, 396 k-points, 2,000-point k-mesh for the density of states): 66 s on 4 vCPUs (AMD EPYC)."]}}